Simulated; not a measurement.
{"formula": "C8H5NO", "space_group": "P2_1/c", "property": "Bader charges", "method": {"name": "r²SCAN+rVV10, with Bader's analysis of the density", "program": "our DFT code", "known_error": "In our tests on over 100 crystals, our DFT code's and VASP's mean charges of an element differed by 0.01 e in the median, and by about 0.3 e at most, in perchlorates, where our DFT code's match a calculation with all the electrons."}, "notes": ["Sites are numbered by element in the order of the structure's list, and are given only where an element's atoms differ by 0.05 e or more.", "A Bader charge is not an oxidation state: in a salt it's usually smaller, and in an alloy it also counts how the atoms share the space.", "Our own script averages the atoms' charges, and gives any maximum of the density on a bond between two like atoms of a non-metal or metalloid to those atoms.", "The remaining notes are on the crystal's structure and ground state.", "In a crystal of molecules, the gap in r²SCAN+rVV10 was typically 35 to 45% narrower than by G₀W₀ in our tests."], "structure": {"cell": {"a": 3.67, "b": 15.301, "c": 10.488, "beta": 92.13}, "sites": [["C", "4e", 0.0033, 0.1897, 0.2603], ["C", "4e", 0.0492, 0.0331, 0.2955], ["C", "4e", 0.0744, 0.2192, 0.7974], ["C", "4e", 0.1158, 0.1183, 0.3373], ["C", "4e", 0.1233, 0.5186, 0.323], ["C", "4e", 0.1731, 0.6737, 0.3572], ["C", "4e", 0.2322, 0.5887, 0.3996], ["C", "4e", 0.291, 0.129, 0.4596], ["H", "4e", 0.0705, 0.6705, 0.7632], ["H", "4e", 0.1355, 0.5213, 0.8554], ["H", "4e", 0.175, 0.048, 0.8544], ["H", "4e", 0.2628, 0.7286, 0.4157], ["H", "4e", 0.3677, 0.5782, 0.4918], ["O", "4e", 0.2796, 0.1975, 0.8858], ["N", "4e", 0.4299, 0.1293, 0.5606]], "relaxed_in": "r²SCAN+rVV10", "starting_structure": "a measured one from the Crystallography Open Database"}, "values": {"mean_charges_e": {"C": 0.25, "H": 0.1, "O": -1.18, "N": -1.29}, "charges_of_unlike_sites_e": {"C1": -0.01, "C2": 0.0, "C3": 1.02, "C4": 0.08, "C5": -0.03, "C6": -0.02, "C7": -0.01, "C8": 0.95}, "mean_basin_volumes_Å3": {"C": 9.9, "H": 5.8, "O": 17.5, "N": 21.2}}, "ground_state": {"method": "r²SCAN+rVV10", "program": "our DFT code", "energy_above_hull_meV_per_atom": 297, "magnetic_order": "none"}, "notes_on_the_results": {"notes": ["The remaining notes are on the crystal's structure and ground state.", "Its volume ends 7% smaller than in the measured structure from which it began. The calculation leaves out thermal and zero-point expansion."]}, "run_times": {"this_property": ["Our DFT code, r²SCAN+rVV10 single point with Bader charges (60 atoms, 72 k-points): 26 s on 16 vCPUs (AMD EPYC)."]}}